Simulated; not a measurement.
{"formula": "ZnBeGe2N4", "space_group": "I-4", "property": "point defect", "of": {"defect": "Ge vacancy", "site": ["Ge", "2d", 0, 0.5, 0.75]}, "method": {"name": "r²SCAN supercell at one k-point, searched from several starting structures in PBEsol, corrected for its size, and set against HSE06's band edges", "program": "VASP 6.6.1, with our DFT code for the band edges and the permittivity, and pydefect 0.10.1 for the correction", "known_error": "This sort of defect wasn't checked systematically, but donors' levels deeper than 0.1 eV were 0.4 eV from measured ones on average, and anion vacancies' 0.6 eV, and localised holes were up to 0.8 eV too deep; formation energies were 0.5 eV off for Schottky and Frenkel pairs, nearly all in halides, and a like calculation of neutral oxygen vacancies was 0.8 eV off."}, "notes": ["The remaining notes are on the crystal's structure and ground state.", "The gap in r²SCAN is typically 20 to 30% too narrow, by our tests."], "caution": "Some of these results are doubtful; see the notes after them.", "values": {"host_band_gap_eV": 3.83, "stable_charges": [4, 3, 2, 1, 0, -1, -2, -3, -4], "further_charges_may_be_stable": true, "transition_levels": [{"charges": "+4/+3", "above_valence_band_eV": 0.29, "below_conduction_band_eV": 3.53}, {"charges": "+3/+2", "above_valence_band_eV": 0.39, "below_conduction_band_eV": 3.44}, {"charges": "+2/+1", "above_valence_band_eV": 1.21, "below_conduction_band_eV": 2.62}, {"charges": "+1/0", "above_valence_band_eV": 1.78, "below_conduction_band_eV": 2.05}, {"charges": "0/-1", "above_valence_band_eV": 2.0, "below_conduction_band_eV": 1.83}, {"charges": "-1/-2", "above_valence_band_eV": 2.45, "below_conduction_band_eV": 1.38}, {"charges": "-2/-3", "above_valence_band_eV": null, "below_conduction_band_eV": null}, {"charges": "-3/-4", "above_valence_band_eV": 3.32, "below_conduction_band_eV": 0.5, "kind": "hole localised at the defect"}], "formation_energy_with_fermi_level_at_valence_band_top_eV": {"+4": 3.51, "+3": 3.8, "+2": 4.19, "+1": 5.39, "0": 7.17, "-1": 9.16, "-2": 11.61, "-3": 14.38, "-4": 17.71}, "formation_energy_with_fermi_level_in_mid_gap_eV": 7.17, "growth_for_these_energies": {"chemical_potentials_from_elements_at_0_K_eV": {"Ge": 0.0}, "in_equilibrium_with": ["the phases into which the crystal would decompose, in its place", "elemental Ge", "elemental Zn", "solid ZnGeN₂ from the Materials Project"]}, "unpaired_electrons": {"+4": 0, "+3": 1, "+2": 0, "+1": 1, "0": 0, "-1": 3, "-2": 2, "-3": 1, "-4": 0}, "capture_of_a_carrier": {"charge_before": 1, "captures": "electron", "zero_phonon_line_eV": 2.05, "relaxation_energy_eV": 0.88, "mean_phonon_energy_meV": 72, "huang_rhys_factor": 12.1, "classical_barrier_to_nonradiative_capture_eV": 0.39, "emission_peak_if_radiative_eV": 1.17, "emission_width_at_300_K_eV": 0.63}}, "structure": {"cell": {"a": 4.352, "c": 8.648}, "sites": [["Zn", "2a", 0, 0, 0], ["Be", "2c", 0, 0.5, 0.25], ["Ge", "2b", 0, 0, 0.5], ["Ge", "2d", 0, 0.5, 0.75], ["N", "8g", 0.2286, 0.2429, 0.3658]], "relaxed_in": "r²SCAN", "starting_structure": "a calculated one from the Open Quantum Materials Database"}, "ground_state": {"method": "r²SCAN", "program": "our DFT code", "energy_above_hull_meV_per_atom": 38, "magnetic_order": "none"}, "notes_on_the_results": {"notes": ["Charges from +4 to −4 were calculated, in a supercell of 80 atoms whose images lie 9.7 Å apart. There, at one mean-value k-point, away from Γ, VASP relaxed 57 defect structures with PBEsol, and then, with r²SCAN, the best at each charge that the defect held. A relaxation stops, often at its first step in the second functional, once it is predicted to gain under 4 meV more in the first or 8 meV in the second, and that gain is counted. One that runs out of steps may have up to 50 meV left. The size correction (after Kumagai and Oba) uses a static permittivity of 9.7 to 9.8 by axis. Of two sites it is on the one that is lowest at a charge of −4, by 0.87 eV in PBEsol. Its other charges were started only there, and on another site its levels may differ.", "Aligned by the mean electrostatic potential, HSE06's valence-band top lies 0.63 eV below r²SCAN's, and its conduction-band bottom 0.23 eV above r²SCAN's, whose gap is 2.96 eV with the supercell's settings. Unless it is said below, a deep level stays put while those edges move, so its depth changes by that edge's shift.", "The level (−2/−3) isn't settled, since if the localised hole comes out too deep, it comes out too near the valence band. The crossing (−2/−4) doesn't depend on that, and lies 3.05 eV above the valence-band top. At the level (−3/−4) the hole is localised on a single N (one with 1 Be, 1 Ge and 1 Zn neighbours). Its energy is taken from the orbital that it empties, in the distorted cell with that orbital filled, since r²SCAN would spread it out, and moves with the valence-band top from r²SCAN to HSE06.", "At a charge of −4, its 4 nearest N (at first 1.87 Å away) move about 0.2 Å outwards. At a charge of −2, with two unpaired electrons and 77% of the atoms' spin on four N, its 4 nearest N (at first 1.87 Å away) move about 0.2 Å outwards. At a charge of −1, with three unpaired electrons and 79% of the atoms' spin on four N, its 4 nearest N (at first 1.87 Å away) move about 0.25 Å outwards. At a charge of 0, one N atom nearby moves 2.1 Å, into the empty site, and then has 3 N at 1.51 to 1.59 Å. At a charge of +1, with one unpaired electron and 44% of the atoms' spin on one N, one N atom nearby moves 2.3 Å, into the empty site, and then has 3 N at 1.43 to 1.47 Å. At a charge of −3 the defect has the localised hole. 62% of its orbital is on one N. The N's bond to Be, of 1.62 Å, lengthens by 0.07 Å, its bond to Ge, of 1.76 Å, lengthens by 0.07 Å, and its bond to Zn, of 1.89 Å, lengthens by 0.03 Å.", "By these energies the crystal can't form from N₂ at 1000 K and 1 bar (−1.03 eV for N), so, of the growths that its competing phases allow, the one that needs the least of that gas is taken, whether or not it is the best. These energies put the crystal 38 meV per atom above its competing phases of other formulas, so it is taken as level with them, which narrows the chemical potentials' range or fixes them.", "At a charge of +1 the defect can capture an electron from the conduction-band bottom, which frees 2.05 eV. The atoms then move, by 1.2 amu^½ Å in mass-weighted distance, and give 0.88 eV to phonons, so the emission peaks at 1.17 eV. Of that relaxation, 0.17 eV is the correction for the cell's size, mostly for the ions' polarisation beyond it. The motion and its forces are only those within the cell. By the forces that set off that motion, the phonons' mean energy is 72 meV, and so the Huang–Rhys factor is 12. That makes the band 0.59 eV wide at half its height in the cold, and 0.63 eV at 300 K. The two states' parabolas cross 0.39 eV up, which is the classical barrier to capture without light. Any error in HSE06's gap passes into these energies. Stiff modes rule the phonons' mean energy, so the Huang–Rhys factor is a lower bound. In our tests in GaN, this method's emission peaks were 0.15 to 0.9 eV too low.", "At a charge of −2 or above, the vacancy's holes can bond the anions around it in many ways. So further starting structures brought those anions together, or moved one towards the empty site. The most promising new structures, if any, were also relaxed in r²SCAN, and count where it finds them clearly lower. A still lower one isn't ruled out. That near the valence-band top, and at so high a charge, (+4/+3) may not lie in the gap at all, given the error of the correction for the cell's size.", "With the Fermi level at the conduction-band bottom, Be on Ge's site and a distant vacancy of Be together cost 3.0 eV less, so there this vacancy may turn into such a pair.", "These numbers aren't settled, and are only for information. Counted from the valence-band top, the runs put the level (−2/−3) at 2.77 eV.", "The size correction reaches 4.4 eV, so the energy at a charge of +4 and −4 is less sure. The level (+4/+3) lies inside r²SCAN's own valence band, and would leave the gap if it moved with that edge to HSE06's. The level (+3/+2) lies inside r²SCAN's own valence band, and would leave the gap if it moved with that edge to HSE06's. The charges +3, 0 and −3 are stable by 0.28 eV at most, which is within this method's error, so they may not all be stable. Its structure at a charge of +4, +3 and +2 isn't described here, and may differ by bonds that are broken or made. Each charge's spin was chosen at a k-point that splits degenerate levels, and in PBEsol unless another came close there, so a higher one may be the true one. At a charge of 0 and +1 it has in effect become N on Ge's site beside a vacancy of N. No barrier to that change was calculated, so a plain vacancy may persist, with other levels. Only the nearest neighbours are listed, so longer bonds may be left out. HSE06 often makes so wide a gap too narrow, by a few tenths of an eV or, in the widest, by over 2 eV, so levels may lie further from one edge or both than is given, and one just inside the true gap may be missed. The edges' error also passes into the formation energies of charged states, and of those with a shallow or localised carrier."]}, "run_times": {"this_property": ["Our DFT code, r²SCAN single point (8 atoms, 128 k-points): 4 s on 4 vCPUs (AMD EPYC 9R45).", "Our DFT code, HSE06 single point (8 atoms, 128 k-points): 15 s on 16 vCPUs (AMD EPYC).", "Our DFT code, r²SCAN single point with band energies (8 atoms, 245 k-points, bands at 4 k-points): 8 s on 4 vCPUs (AMD EPYC).", "Our DFT code, r²SCAN DFPT Γ-point phonons, permittivity and Born charges with their ground state (8 atoms, 6×6×6 k-mesh, further k-points of its own for the field's response): 18 s on 16 vCPUs (AMD EPYC).", "pydefect, finite-size charge corrections, 58 runs: 2 to 5 s each on 4 vCPUs, summing to 2.4 min.", "Its runs, timed or not, include those on the perfect crystal, and any on an element, but not those behind its hull of competing phases."]}}